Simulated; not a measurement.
{"material": "amorphous SiO₂/largely crystalline HfO₂ with an oxide layer of Bi, at 3.6×10¹⁴ cations/cm²", "family": "thinner and thicker dipole layers between amorphous silica and largely crystalline hafnia", "design": {"dopant": "Bi", "codopant": null, "share": 50, "cations": 4}, "added_cations_1e14_per_cm2": {"Bi": 3.63}, "method": "Learned potentials made this structure. NEP89 quenched the two films, and PET-MAD relaxed them, and then, with every mass set to 25 u, melted the middle of the stack at 5000 K, held it at 3200 K for 4.5 ps, cooled it to 1400 K in 9 ps and then to 100 K, and relaxed it. r²SCAN at 500 eV (PAW, Γ point, dipole correction) then relaxed it for up to 12 steps, towards 0.12 eV/Å. Atoms tagged 0 stayed where the potentials put them, and those tagged 2 moved as one body. The undoped stacks' and crystalline oxides' values were calculated beforehand in the DFT code, with the same PAW files. A threshold shift is the vacuum step of a blank, which is the same stack with a layer of HfO₂, less this stack's. The blank's layer has as many cations as this one. What HSE06 adds to the blank is taken from a blank with eight. No cell was tested for whether bonds still join the silica to the hafnia.", "check_against_measurements": "At this dose the method failed its check. With La, Al and Y, mean shifts from the blank were 0.165 V off, where predicting no shift gives 0.166, though the three came out in the measured order. From the stack with no layer, which wasn't the check's zero, they were 0.05 V off. The measured values were interpolated or scaled from other doses, and the other elements and quantities are unchecked at this one. No measured shift was compared for Bi.", "limits": "There is no silicon channel, gate metal or fixed charge, and the layer was put at the interface by hand. The potentials have no explicit long-range electrostatics. PET-MAD's energies favour large dipoles more than r²SCAN's do, so it probably exaggerates differences between layers. The slab's free faces can set its gap. The melt's height is fixed by an assumed volume for each oxide, which the added thickness mostly repeats.", "note": "This is one small glass. Its step scatters from glass to glass by 0.6 to 1.2 V, depending on the layer, so only the mean of many is a prediction. A state's shares are as the DFT code divides it among the atoms, and another division would give other shares.", "zero_of_the_shifts": "The blank only adds HfO₂ to HfO₂, which should shift nothing, yet its vacuum step lies 0.21 ± 0.05 V from that of the stack with no layer, for an unknown cause. So the zero of these shifts is unsure by about that much, and those from the blank were mostly more negative than the measured ones.", "threshold_shift_of_all_cells_V": {"mean": -0.483, "standard_error": 0.069, "cells": 128, "mean_from_the_stack_with_no_layer": -0.269}, "r2SCAN": {"vacuum_step_hafnia_less_silica_eV": -1.611, "slab_gap_eV": 3.41, "highest_filled_state_shares": {"Si": 0.01, "O": 0.92, "Hf": 0.05, "Bi": 0.02}, "lowest_empty_state_shares": {"Si": 0.03, "O": 0.41, "Hf": 0.01, "Bi": 0.54}, "threshold_shift_V": 0.68, "largest_force_left_eV_per_angstrom": 0.103, "dopants": {"Bi": {"effective_coordination_number": 3.2, "oxygen_bond_angstrom": 2.161, "share_of_its_oxygens_on_Si": 0.69, "share_of_its_oxygens_on_Hf": 0.46}}, "Si_O_Si_bridges": 40, "oxygens_on_one_Si": 16, "O_O_bonds": 0}, "structure_from_the_learned_potentials": {"cell_angstrom": [10.5, 10.5, 28.0], "elements": "Si O Si O O Si Si O Si O O O O Si O Si O O O O Si O Si O O Si Si Si O O O O Si O O Si O O O Si O O O Si O Si O O O O O O O Si Si O O O O O O O Si Si Si O Si O O Si O O O Hf O O O Hf Hf O Hf O O O O O O O O O O Hf O O O Hf O O O Hf O O O O O Hf O O O Hf O Hf O Hf Hf O Hf O O O O O Hf Hf O Hf Hf O O O Hf O Hf Hf O O Hf O O O Hf O Hf Hf O Bi O Bi O Bi O Bi O O", "tags": "0000110001101111111110100001111010101101010011010100110011100000000011001221112122121221222111111121221122212212212212111222111122122112212221111111111111", "positions_angstrom": [[4.75, 7.036, 8.591], [2.42, 5.132, 5.845], [0.911, 1.338, 6.11], [9.968, 1.146, 5.341], [7.574, 3.147, 11.42], [7.103, 5.466, 9.234], [4.015, 5.354, 6.222], [6.361, 6.863, 8.801], [9.177, 10.267, 5.774], [10.218, 8.229, 9.707], [8.452, 0.907, 12.137], [8.077, 5.046, 7.943], [9.803, 0.348, 14.386], [4.323, 1.068, 11.671], [5.816, 4.524, 9.707], [9.49, 9.464, 10.479], [0.386, 4.149, 10.22], [10.071, 9.513, 12.012], [4.46, 0.314, 9.015], [2.168, 8.97, 9.18], [1.671, 4.682, 9.389], [4.184, 5.686, 7.831], [3.646, 9.482, 9.658], [8.884, 2.545, 8.055], [4.571, 6.675, 5.434], [6.017, 2.934, 6.197], [1.333, 4.062, 6.438], [7.26, 1.583, 11.319], [0.464, 2.511, 16.445], [3.047, 7.024, 16.132], [3.674, 10.148, 11.164], [9.097, 10.41, 7.414], [1.08, 3.53, 15.308], [2.568, 8.235, 5.453], [3.19, 0.959, 15.614], [8.727, 3.839, 7.082], [3.514, 1.195, 13.021], [6.963, 1.247, 9.742], [7.56, 3.459, 5.993], [3.48, 8.159, 17.168], [10.188, 4.301, 6.445], [4.427, 2.476, 10.838], [1.618, 2.688, 5.604], [0.97, 7.788, 8.806], [1.444, 6.286, 9.065], [4.574, 4.13, 10.727], [4.386, 8.223, 7.53], [4.859, 4.871, 12.121], [6.209, 0.022, 7.449], [9.756, 0.447, 9.764], [0.701, 8.116, 7.272], [10.209, 9.089, 5.253], [1.86, 2.742, 14.13], [3.263, 1.983, 14.387], [6.171, 10.5, 5.819], [0.667, 1.459, 7.709], [8.105, 5.741, 10.475], [2.198, 9.135, 17.494], [4.361, 7.96, 9.914], [5.818, 1.536, 5.358], [7.659, 10.104, 5.244], [1.819, 3.884, 7.96], [4.148, 8.184, 5.908], [5.887, 1.155, 8.559], [1.2, 8.951, 5.967], [4.926, 4.071, 5.805], [9.696, 1.158, 8.3], [5.078, 9.391, 5.318], [10.369, 4.351, 14.576], [9.093, 10.256, 13.099], [1.77, 10.483, 5.979], [5.759, 2.565, 7.768], [6.872, 4.411, 14.559], [4.259, 2.52, 22.332], [0.259, 9.524, 20.744], [0.319, 5.909, 17.06], [1.355, 0.626, 18.992], [6.074, 9.725, 18.412], [6.925, 7.77, 21.229], [6.36, 6.627, 16.69], [4.262, 6.019, 22.331], [3.116, 0.771, 22.754], [5.932, 0.803, 12.006], [5.558, 7.769, 22.702], [8.762, 7.106, 15.106], [0.261, 6.022, 20.744], [5.51, 9.523, 20.746], [9.26, 7.827, 18.758], [0.306, 4.27, 22.699], [8.035, 2.52, 20.94], [8.038, 6.021, 20.939], [2.348, 5.644, 17.539], [4.647, 9.264, 16.924], [7.006, 0.869, 19.147], [6.615, 4.278, 19.121], [5.653, 6.131, 18.51], [10.137, 9.753, 16.838], [9.345, 4.049, 18.689], [8.366, 4.271, 22.752], [10.06, 6.07, 18.872], [5.507, 2.522, 20.745], [3.117, 7.771, 22.753], [4.539, 2.966, 14.615], [1.293, 7.39, 19.049], [0.256, 2.519, 20.741], [9.511, 2.519, 22.328], [3.115, 4.271, 22.756], [5.852, 2.532, 17.324], [5.557, 4.27, 22.701], [9.514, 9.52, 22.332], [6.006, 7.384, 13.873], [9.51, 6.019, 22.329], [0.309, 0.772, 22.701], [7.153, 8.046, 15.448], [1.674, 4.271, 21.228], [2.787, 9.522, 20.942], [4.585, 2.816, 18.79], [5.51, 6.02, 20.744], [8.208, 2.699, 16.445], [6.536, 7.876, 19.129], [1.412, 4.447, 19.095], [8.368, 0.772, 22.756], [4.261, 9.521, 22.33], [6.924, 0.771, 21.23], [9.408, 1.386, 18.266], [0.287, 9.158, 18.537], [8.918, 0.645, 16.158], [4.136, 4.72, 18.231], [2.784, 2.522, 20.943], [2.788, 6.02, 20.942], [7.851, 2.662, 18.413], [5.557, 0.772, 22.703], [1.674, 0.77, 21.227], [2.946, 0.518, 17.493], [7.208, 0.953, 14.902], [8.036, 9.521, 20.948], [1.676, 7.771, 21.227], [4.484, 0.654, 18.708], [8.367, 7.768, 22.755], [0.308, 7.772, 22.7], [6.923, 4.271, 21.227], [2.751, 2.465, 18.053], [6.407, 2.597, 15.372], [0.574, 2.585, 18.483], [3.103, 4.582, 10.164], [9.255, 4.452, 11.619], [7.852, 9.218, 13.526], [8.944, 5.176, 15.891], [3.909, 7.23, 18.446], [6.424, 8.727, 12.015], [2.237, 4.406, 16.033], [5.002, 5.413, 14.157], [7.911, 9.086, 10.569], [7.382, 9.659, 16.822]]}, "structure_after_r2SCAN": {"cell_angstrom": [10.5, 10.5, 28.0], "elements": "Si O Si O O Si Si O Si O O O O Si O Si O O O O Si O Si O O Si Si Si O O O O Si O O Si O O O Si O O O Si O Si O O O O O O O Si Si O O O O O O O Si Si Si O Si O O Si O O O Hf O O O Hf Hf O Hf O O O O O O O O O O Hf O O O Hf O O O Hf O O O O O Hf O O O Hf O Hf O Hf Hf O Hf O O O O O Hf Hf O Hf Hf O O O Hf O Hf Hf O O Hf O O O Hf O Hf Hf O Bi O Bi O Bi O Bi O O", "tags": "0000110001101111111110100001111010101101010011010100110011100000000011001221112122121221222111111121221122212212212212111222111122122112212221111111111111", "positions_angstrom": [[4.75, 7.036, 8.591], [2.42, 5.132, 5.845], [0.911, 1.338, 6.11], [9.968, 1.146, 5.341], [7.521, 3.194, 11.405], [7.106, 5.471, 9.228], [4.015, 5.354, 6.222], [6.361, 6.863, 8.801], [9.177, 10.267, 5.774], [10.233, 8.237, 9.724], [8.458, 0.98, 12.091], [8.077, 5.046, 7.943], [9.778, 0.478, 14.351], [4.304, 1.11, 11.655], [5.814, 4.53, 9.677], [9.5, 9.478, 10.477], [0.377, 4.155, 10.211], [10.056, 9.554, 12.021], [4.467, 0.309, 9.025], [2.167, 8.975, 9.182], [1.663, 4.686, 9.384], [4.184, 5.686, 7.831], [3.64, 9.486, 9.67], [8.884, 2.545, 8.055], [4.571, 6.675, 5.434], [6.017, 2.934, 6.197], [1.333, 4.062, 6.438], [7.235, 1.626, 11.302], [0.488, 2.838, 16.411], [3.036, 7.288, 16.094], [3.666, 10.171, 11.172], [9.097, 10.41, 7.414], [1.143, 3.791, 15.242], [2.568, 8.235, 5.453], [3.158, 1.147, 15.595], [8.727, 3.839, 7.082], [3.489, 1.282, 12.999], [6.97, 1.25, 9.733], [7.56, 3.459, 5.993], [3.48, 8.406, 17.139], [10.188, 4.301, 6.445], [4.43, 2.507, 10.815], [1.618, 2.688, 5.604], [0.97, 7.788, 8.806], [1.44, 6.287, 9.052], [4.572, 4.159, 10.699], [4.386, 8.223, 7.53], [4.871, 4.936, 12.073], [6.209, 0.022, 7.449], [9.773, 0.454, 9.76], [0.701, 8.116, 7.272], [10.209, 9.089, 5.253], [1.879, 2.933, 14.083], [3.258, 2.127, 14.337], [6.171, 10.5, 5.819], [0.667, 1.459, 7.709], [8.103, 5.755, 10.472], [2.21, 9.379, 17.502], [4.358, 7.964, 9.916], [5.818, 1.536, 5.358], [7.659, 10.104, 5.244], [1.819, 3.884, 7.96], [4.148, 8.184, 5.908], [5.887, 1.155, 8.559], [1.2, 8.951, 5.967], [4.926, 4.071, 5.805], [9.696, 1.158, 8.3], [5.078, 9.391, 5.318], [10.452, 4.626, 14.486], [9.082, 10.344, 13.074], [1.77, 10.483, 5.979], [5.759, 2.565, 7.768], [6.862, 4.602, 14.484], [4.246, 2.774, 22.301], [0.246, 9.777, 20.712], [0.326, 6.114, 17.002], [1.356, 0.884, 18.969], [6.089, 9.967, 18.378], [6.912, 8.024, 21.198], [6.361, 6.825, 16.678], [4.249, 6.272, 22.3], [3.103, 1.024, 22.722], [5.915, 0.834, 11.992], [5.545, 8.022, 22.67], [8.759, 7.331, 15.116], [0.248, 6.276, 20.712], [5.496, 9.776, 20.714], [9.277, 8.052, 18.723], [0.293, 4.523, 22.667], [8.022, 2.774, 20.909], [8.024, 6.274, 20.907], [2.373, 5.879, 17.477], [4.661, 9.498, 16.913], [7.014, 1.114, 19.107], [6.609, 4.52, 19.087], [5.646, 6.366, 18.492], [10.163, 9.996, 16.816], [9.337, 4.294, 18.64], [8.352, 4.524, 22.72], [10.083, 6.293, 18.832], [5.494, 2.775, 20.714], [3.104, 8.025, 22.722], [4.55, 3.094, 14.542], [1.295, 7.609, 18.996], [0.243, 2.773, 20.709], [9.498, 2.773, 22.297], [3.102, 4.524, 22.725], [5.856, 2.794, 17.268], [5.544, 4.523, 22.67], [9.501, 9.773, 22.3], [5.989, 7.512, 13.856], [9.497, 6.273, 22.297], [0.296, 1.025, 22.669], [7.124, 8.228, 15.415], [1.661, 4.524, 21.196], [2.774, 9.775, 20.91], [4.6, 3.059, 18.75], [5.497, 6.273, 20.713], [8.219, 2.896, 16.381], [6.526, 8.121, 19.101], [1.399, 4.712, 19.051], [8.355, 1.026, 22.724], [4.248, 9.774, 22.299], [6.911, 1.024, 21.199], [9.418, 1.639, 18.214], [0.291, 9.391, 18.508], [8.894, 0.828, 16.112], [4.133, 4.96, 18.206], [2.772, 2.775, 20.911], [2.775, 6.273, 20.91], [7.858, 2.904, 18.352], [5.544, 1.026, 22.671], [1.661, 1.023, 21.195], [2.945, 0.762, 17.49], [7.193, 1.132, 14.86], [8.023, 9.774, 20.916], [1.663, 8.024, 21.196], [4.499, 0.916, 18.67], [8.354, 8.021, 22.724], [0.295, 8.025, 22.668], [6.91, 4.524, 21.196], [2.756, 2.718, 18.011], [6.421, 2.796, 15.311], [0.58, 2.837, 18.441], [3.095, 4.601, 10.156], [9.25, 4.454, 11.6], [7.814, 9.343, 13.501], [9.018, 5.389, 15.817], [3.905, 7.46, 18.406], [6.409, 8.791, 11.973], [2.316, 4.671, 15.933], [4.971, 5.541, 14.081], [7.923, 9.104, 10.555], [7.392, 9.855, 16.784]]}, "run_times": ["melt and quench of 2 cells with the learned potential PET-MAD, 64 runs (154 atoms): 1,754 to 5,091 s each on 4 vCPUs (AMD EPYC, Intel Xeon).", "r²SCAN relaxation, 128 runs (154 atoms): 95 to 1,143 s each on 16 vCPUs (AMD EPYC, Intel Xeon).", "HSE06 single point, 4 runs (154 atoms): 344 to 1,081 s each on 16 vCPUs (AMD EPYC, Intel Xeon)."]}